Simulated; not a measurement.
{"formula": "Cs2AgBiCl6", "space_group": "Fm-3m", "property": "relaxed structure and ground state", "method": {"name": "PBE+D3", "program": "dft", "in_general": "The crystal is relaxed with density functional theory in a plane-wave PAW code, using PBE+D3, with spin. That is PBE, a GGA functional, with the D3(BJ) correction for dispersion forces. DFT starts from a learned potential's guess (PET-MAD or PET-OMat) where that lies near the starting structure, and from the starting structure too where the guess goes far. A few collinear magnetic orders are tried wherever a moment survives, and the relaxation keeps the starting symmetry unless such an order lowers it. All this is at 0 K, for perfectly ordered crystals, without zero-point energy, spin–orbit coupling or a Hubbard U.", "caveats": ["Spin–orbit coupling, which is left out, may narrow this gap. In our tests on 266 insulators with bismuth, pooled over methods from PBE and r²SCAN to hybrids and G₀W₀, it took 0.45 eV off the gap in the median, and up to 1.7."]}, "structure": {"cell": {"a": 10.803}, "sites": [["Cs", "8c", 0.25, 0.25, 0.25], ["Ag", "4a", 0, 0, 0], ["Bi", "4b", 0.5, 0.5, 0.5], ["Cl", "24e", 0.2489, 0, 0]], "relaxed_in": "PBE+D3", "starting_structure": "a measured one from the Crystallography Open Database", "before_relaxation": {"space_group": "Fm-3m", "cell": {"a": 10.793}, "sites": [["Cs", "8c", 0.25, 0.25, 0.25], ["Ag", "4a", 0, 0, 0], ["Bi", "4b", 0.5, 0.5, 0.5], ["Cl", "24e", 0.2522, 0, 0]]}}, "values": {"volume_Å3_per_atom": 31.52, "density_g_per_cm3": 4.19, "formation_energy_eV_per_atom": -1.481, "band_gap_eV": 1.77, "least_direct_gap_eV": 2.76, "magnetic_order": "none"}, "measured": ["Measured at an unlisted temperature: a = 10.793 Å (Gao et al., RSC Advances, 2024; COD 7249637). The relaxed volume is 0.3% larger. In the measured cell, the relaxed fractional coordinates put every atom within 0.04 Å of its measured place."], "notes_on_the_results": {"notes": ["Relaxed Cs₂AgBiCl₆: space group Fm-3m, 10 atoms in the primitive cell, 31.52 Å³ per atom, 4.19 g/cm³", "Neighbours: Cs has 12 Cl at 3.82 Å [CsCl₁₂ cuboctahedron]. Ag has 6 Cl at 2.69 Å [AgCl₆ octahedron]. Bi has 6 Cl at 2.71 Å [BiCl₆ octahedron]. Cl has 1 Ag at 2.69 Å, 1 Bi at 2.71 Å (Ag–Cl–Bi 180°) and 4 Cs at 3.82 Å.", "Formation energy: −1.481 eV per atom, from bcc Cs (space group Im-3m), fcc Ag (space group Fm-3m), rhombohedral Bi (space group R-3m) and Cl₂ molecules.", "Magnetism: no moments survive from a start with parallel spins.", "Band gap (PBE+D3): 1.77 eV, indirect, from X to L. The least direct gap is 2.76 eV, at a point near k = (0.76, 0.5, 0.24). Spin–orbit coupling, which is left out, may narrow this gap. In our tests on 266 insulators with bismuth, pooled over methods from PBE and r²SCAN to hybrids and G₀W₀, it took 0.45 eV off the gap in the median, and up to 1.7. Here k is in the reciprocal axes of the conventional cell."]}, "run_times": {"this_calculation": ["PBE+D3 single point, 2 runs (10 atoms): 2 s (5×5×5 k-mesh) and 5 s (3×3×3 k-mesh, spin-polarised) on 4 vCPUs (AMD EPYC).", "PBE+D3 relaxation (10 atoms, 3×3×3 k-mesh, 4 steps): 6 s on 4 vCPUs (AMD EPYC).", "PBE+D3 single point with band energies, 3 runs (10 atoms, 3×3×3 k-mesh): from 3 s (bands at 15 k-points) to 5 s (bands at 14 k-points) on 4 vCPUs, summing to 12 s.", "s-dftd3, D3 dispersion energies at several volumes (10 atoms): 1 s on 4 vCPUs (AMD EPYC).", "Together these used 1.7 vCPU-minutes."]}}